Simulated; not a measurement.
{"formula": "LiCuF2", "space_group": "R-3m", "property": "band gap", "method": {"name": "HSE06, without phonons or spin–orbit coupling, but for the values that name the coupling", "program": "dft", "known_error": "In our tests on 80 compounds of Cu or Ag, HSE06 missed the measured gap by 0.35 eV on average, and was usually too narrow."}, "notes": ["HSE06's band edges were sought on its k-mesh, at points where the ground state's bands lie at or near their edges, and where its own levels pointed to a narrower gap. So a place that symmetry doesn't fix is usually taken from those bands, and is only rough.", "Coordinates of k are in the reciprocal axes of the conventional cell."], "values": {"band_gap_eV": 3.62, "gap_type": "indirect", "valence_top_at": "near k = (0.25, 0.38, 1)", "conduction_bottom_at": "Γ", "least_direct_gap_eV": 4.65, "least_direct_gap_at": "near k = (0.45, 0, 1.31)", "band_gap_with_spin_orbit_eV": 3.61}, "structure": {"cell": {"a": 2.873, "c": 17.393}, "sites": [["Li", "3a", 0, 0, 0], ["Cu", "3b", 0, 0, 0.5], ["F", "6c", 0, 0, 0.3952]], "relaxed_in": "r²SCAN", "starting_structure": "a calculated one from the Materials Project"}, "ground_state": {"method": "r²SCAN", "program": "dft", "energy_above_hull_meV_per_atom": 51, "band_gap_eV": 2.2, "magnetic_order": "none"}, "notes_on_the_results": {"notes": ["The gap with spin–orbit coupling is HSE06's, less the 0.01 eV that the coupling takes from the gap in r²SCAN on this structure."]}, "run_times": {"this_property": ["HSE06 single point with band energies (4 atoms, 256 k-points, bands at 2 k-points): 20 s on 16 vCPUs (AMD EPYC).", "r²SCAN+SOC single point with band energies (4 atoms, 256 k-points, with a search for the band edges over many further k-points): 9 s on 4 vCPUs (Intel Xeon).", "Together these used 5.9 vCPU-minutes.", "Of these, the runs added for a study of the band edges with spin–orbit coupling (methods run: r²SCAN+SOC) used 36 vCPU-seconds.", "A calculation may also rest on runs that weren't added for it."]}}